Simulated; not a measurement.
{"formula": "Tl3(SeO4)F", "space_group": "P-43m", "property": "orbital make-up of the electronic states", "method": {"name": "r²SCAN, with Löwdin's projections of the states", "program": "our DFT code", "known_error": "In our tests on 61 crystals, our DFT code and VASP agreed within 0.05 eV on a centre and 1 point on a share nine times in ten, but another choice of orbitals often changes a share by 10 to 60% of itself, and typically moves a centre by 0.1 eV, or by 0.3 for an early metal's d and 0.7 for a metal's p."}, "notes": ["Our DFT code projects the states on free atoms' orbitals, made orthogonal by Löwdin's method, and our own script averages over energy, so counts and shares are approximate.", "A shell's centre is the mean energy of the middle 80% of its filled states, over all its element's atoms, and its marks are the means around their 10% and 90% points. Its count includes its share of the bonds, so a formally empty shell has one too.", "What a shell has below the lowest energy that is counted, as in the 2s bands of N, O and F, is left out, so its count can be short.", "Energies are from the valence-band top, and states are counted down to −12 eV, or −17 for Tl 6s. A shell may have gaps between its marks, so its centre is a mean and needn't be a level. Weight in a distant band can pull a mark far out, and the centre too.", "The shares of the highest filled and the lowest empty state are means over any states that are degenerate with them. Those within 0.3 eV can differ, since a flatter band nearby can outweigh that state.", "The rest of the states lies in shells that aren't named, such as most elements' outer s, or in no orbital, as between the atoms.", "These states are calculated without spin–orbit coupling, which would split Se 4p and Tl 6p.", "The remaining notes are on the crystal's structure and ground state.", "The gap in r²SCAN is typically 20 to 30% too narrow, by our tests.", "With spin–orbit coupling a gap in r²SCAN is usually too narrow, so it needn't be nearer the real one than the gap without."], "values": {"filled_shells": {"Tl 6s": {"electrons_per_atom": 1.8, "centre_eV": -2.66, "lower_mark_eV": -4.8, "upper_mark_eV": -0.3}, "Tl 6p": {"electrons_per_atom": 0.5, "centre_eV": -3.13, "lower_mark_eV": -6.6, "upper_mark_eV": -1.2}, "Se 4p": {"electrons_per_atom": 1.4, "centre_eV": -5.81, "lower_mark_eV": -6.1, "upper_mark_eV": -3.8}, "O 2p": {"electrons_per_atom": 4.8, "centre_eV": -2.81, "lower_mark_eV": -6.3, "upper_mark_eV": -0.8}, "F 2p": {"electrons_per_atom": 5.6, "centre_eV": -2.01, "lower_mark_eV": -3.4, "upper_mark_eV": -0.6}}, "shares_within_0.3_eV_of_the_valence_band_top_percent": {"O 2p": 48, "Tl 6s": 34, "F 2p": 15, "Tl 6p": 2, "the rest": 1}, "shares_within_0.3_eV_of_the_conduction_band_bottom_percent": {"Tl 6p": 72, "O 2p": 6, "Tl 6s": 2, "F 2p": 1, "the rest": 19}, "shares_of_the_highest_filled_state_percent": {"O 2p": 65, "Tl 6s": 34, "the rest": 1}, "shares_of_the_lowest_empty_state_percent": {"Tl 6p": 76, "O 2p": 5, "the rest": 19}}, "structure": {"cell": {"a": 5.688}, "sites": [["Tl", "3c", 0, 0.5, 0.5], ["Se", "1a", 0, 0, 0], ["O", "4e", 0.1677, 0.1677, 0.1677], ["F", "1b", 0.5, 0.5, 0.5]], "relaxed_in": "r²SCAN", "starting_structure": "a calculated one, made by putting other elements into a structure from the Materials Project or the Crystallography Open Database and relaxing it with the learned potential PET-OMat"}, "ground_state": {"method": "r²SCAN", "program": "our DFT code", "energy_above_hull_meV_per_atom": 30, "magnetic_order": "none"}, "run_times": {"this_property": ["Our DFT code, r²SCAN single point with density of states (9 atoms, 5×5×5 k-mesh, 10×10×10 k-mesh for the density of states): 12 s on 16 vCPUs (Intel Xeon)."]}}